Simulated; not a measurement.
{"layers_of": "MoO2", "formula": "MoO2", "series": "Only the coverage changes.", "face": "Mo(111)", "about": "Part of a network of reactions for the thermal atomic layer deposition of Mo on itself. The slab was cut from the crystal at rev-vdW-DF2's lattice (a = 3.149 Å), and is 9.7 Å thick, with its lowest 50% of atoms held. In rev-vdW-DF2 its surface energy is 8% above that of the lowest face that was tried, (110). In rev-vdW-DF2's tests of this slab with Cl, CO and an adatom, a finer k-mesh than the energies' moved an energy of adsorption by up to 0.03 eV (1.5%), a wider cell (where the site was the same) by 0.010 eV (0.6%), and more held layers by 0.06 eV (3.7%), where the percentages are of those energies' mean size.", "method": "Plane-wave PAW DFT in our DFT code. rev-vdW-DF2 made the structures and vibrations, from starts that learned potentials proposed, and r²SCAN+rVV10, optB88-vdW and RPBE are single points on those structures. optB88-vdW is close kin to rev-vdW-DF2, so their agreement shows little. RPBE has no dispersion, so it binds large fragments too weakly, to the slab and to each other. A star marks what is adsorbed. Energies are electronic, with no zero-point energy unless they say so. PET-MAD ran with D3 dispersion. The slab is Mo84, with its lowest 42 atoms held, in a cell of 1.20 nm² by 27.5 Å, with a dipole correction. Its k-mesh is 2×2 shifted for structures and 3×3 shifted for energies, which are extrapolated from a Gaussian smearing of 0.2 eV. Each energy had a search for lower electronic states. rev-vdW-DF2's also tested for a magnet, and the other methods have spin only where it found one. Each layer is the lowest that was found with every copy whole and touching the slab, and with no atom of the slab over about 1.8 Å from its site. It has to repeat with the cell, so an order that doesn't fit is missed. Copies may not come within bonding distance, of about 1.25 single bonds, except by metal, Si or B atoms, or as bare P. Nothing here tests a layer against breaking up, or against a compound of the film.", "known_errors": ["Against 9 binding energies of H, O and small molecules on Ru, Rh and Ir, derived from measurements, the mean absolute error was 0.33 eV (29% of the mean size) in rev-vdW-DF2, 0.49 (43%) in r²SCAN+rVV10, 0.33 (29%) in optB88-vdW and 0.29 (25%) in RPBE. In rev-vdW-DF2, all of them were too strong. RPBE's error is mostly that of NH₃ and two alkanes, which it binds too weakly or not at all. In rev-vdW-DF2, 7 differences between them of over 0.2 eV (0.61 on average) were 25% off, and 100% had the right sign. So rev-vdW-DF2 missed our pass mark (0.2 eV and 25%, with differences under 50% off and 85% right in sign). Trends between faces are barely tested. No measured case had a halogen, a precursor or a large ligand, or was on Mo or a compound.", "Against the 7 densest layers seen in vacuum on Ru and Rh, the mean absolute error was 0.10 of a layer (17% of the mean size) in rev-vdW-DF2, 0.14 (23%) in r²SCAN+rVV10, 0.10 (17%) in optB88-vdW and 0.08 (14%) in RPBE. Ours end where one more molecule binds by under 30 kT, partly at assumed temperatures, and Cl's and Br's were 56% and 31% too dense in rev-vdW-DF2, though slow sticking may limit the measured ones. Against 2 measured falls of binding with coverage on Ru, the mean absolute error was 0.18 eV (41% of the mean size) in rev-vdW-DF2, 0.15 (34%) in r²SCAN+rVV10, 0.18 (40%) in optB88-vdW and 0.07 (16%) in RPBE. So rev-vdW-DF2 met our pass mark (20% in the layers, and 0.2 eV and 50% in the falls). No measured case was of a large ligand, or on Mo or a compound.", "For 42 random fragments and faces, a search twice as long from another seed differed by 0.010 eV a copy on average over 216 counts (4% of their mean change with coverage), and 0.24 at worst, where no atom of the slab had moved by over 0.8 Å. Where one had, it was 0.037 eV a copy on average over 69 counts (11% of their mean change with coverage), and 0.23 at worst.", "In 54 random cases with no spin in the narrower cells, VASP's r²SCAN+rVV10 gave the changes in a copy's mean energy with coverage within 0.011 eV of this program's on average (2.4% of their mean size), and 0.05 eV at worst."], "search": "At each count the learned potential PET-MAD began 80 to 112 relaxations, of ordered and random arrangements and of changes to the lowest. Another learned potential also ranked the lowest, with short anneals. DFT relaxed up to 4 of each count, and a lower one may exist.", "reaction": "MoO2(g) → MoO2*", "how_to_read": "A further copy's energy is the mean for those added since the row before. Structures have z from the clean slab's highest atom. Only the last listed copy vibrates, with everything else still, and it needn't be a typical one.", "clean_face_in_rev-vdW-DF2": {"sides_Å": [[11.78, 0.0], [-5.89, 10.2]], "repeats_of_its_smallest_cell": 7, "work_function_eV": 4.27, "highest_atoms_Å": "Mo 2.52 6.31 -1.44; Mo 5.88 3.40 -1.44; Mo 9.25 0.48 -1.44; Mo -1.69 4.86 -1.44; Mo 1.68 1.94 -1.44; Mo -0.85 9.23 -1.44; Mo 6.72 7.77 -1.44; Mo -0.01 6.80 -0.72; Mo 3.36 3.88 -0.72; Mo 6.73 0.97 -0.72; Mo 7.57 5.34 -0.72; Mo -0.85 2.43 -0.72; Mo -3.37 9.71 -0.72; Mo 4.20 8.26 -0.72; Mo 1.67 8.74 0.00; Mo 5.04 5.83 0.00; Mo 8.41 2.91 0.00; Mo -2.53 7.28 0.00; Mo 0.83 4.37 0.00; Mo 4.20 1.45 0.00; Mo -0.01 0.00 0.00"}, "layers": [{"copies": 1, "per_nm²": 0.8, "each_further_copy_eV": {"rev-vdW-DF2": -7.39, "r²SCAN+rVV10": -7.72, "optB88-vdW": -7.27, "RPBE": -5.94, "range": "1.78 eV, 25% of their mean size (0.45 eV without RPBE)", "signs": "agree"}, "in_rev-vdW-DF2": {"copies_by_their_bonds": {"Mo to 7 Mo; O to 2 Mo (×2)": 1}, "bonds_to_the_slab_Å": {"Mo–Mo": "2.46 to 3.21", "O–Mo": "2.06 to 2.15"}, "mean_bader_charge_e": -1.5, "work_function_eV": 4.36, "largest_move_of_a_slab_atom_Å": 0.17, "the_last_copy's_wavenumbers_cm-1": "132 146 204 259 276 374 384 542 552", "structure_Å": "Mo 3.56 10.64 0.91; O 3.28 8.72 1.27; O 4.01 12.53 1.27"}}, {"copies": 3, "per_nm²": 2.5, "each_further_copy_eV": {"rev-vdW-DF2": -7.63, "r²SCAN+rVV10": -7.95, "optB88-vdW": -7.51, "RPBE": -6.31, "range": "1.64 eV, 22% of their mean size (0.44 eV without RPBE)", "signs": "agree"}, "mean_of_all_copies_eV": {"rev-vdW-DF2": -7.55, "r²SCAN+rVV10": -7.87, "optB88-vdW": -7.43, "RPBE": -6.19}, "in_rev-vdW-DF2": {"copies_by_their_bonds": {"Mo to 7 Mo; O to 1 Mo; O to 2 Mo": 3}, "bonds_to_the_slab_Å": {"Mo–Mo": "2.55 to 3.19", "O–Mo": "1.93 to 2.18"}, "to_the_nearest_other_copy_Å": "3.56 to 3.58", "mean_bader_charge_e": -1.27, "work_function_eV": 5.01, "largest_move_of_a_slab_atom_Å": 0.22, "the_last_copy's_wavenumbers_cm-1": "127 147 174 204 296 398 428 549 635", "structure_Å": "Mo 6.65 7.87 1.04; O 4.75 7.38 1.28; O 8.36 7.74 1.87; Mo 9.29 0.62 1.02; O 11.09 1.44 1.25; O 7.97 -0.50 1.87; Mo 5.82 3.52 1.03; O 7.62 4.31 1.26; O 4.60 2.32 1.86"}}, {"copies": 4, "per_nm²": 3.3, "each_further_copy_eV": {"rev-vdW-DF2": -6.84, "r²SCAN+rVV10": -7.14, "optB88-vdW": -6.68, "RPBE": -5.17, "range": "1.97 eV, 31% of their mean size (0.46 eV without RPBE)", "signs": "agree"}, "mean_of_all_copies_eV": {"rev-vdW-DF2": -7.37, "r²SCAN+rVV10": -7.69, "optB88-vdW": -7.24, "RPBE": -5.93}, "in_rev-vdW-DF2": {"copies_by_their_bonds": {"Mo to 7 Mo; O to 1 Mo; O to 2 Mo": 3, "Mo to 7 Mo; O to 2 Mo (×2)": 1}, "bonds_to_the_slab_Å": {"Mo–Mo": "2.51 to 3.23", "O–Mo": "1.95 to 2.17"}, "to_the_nearest_other_copy_Å": "2.83 to 2.94", "mean_bader_charge_e": -1.26, "work_function_eV": 4.97, "largest_move_of_a_slab_atom_Å": 0.3, "the_last_copy_is_bonded": "Mo to 7 Mo; O to 2 Mo (×2)", "the_last_copy's_wavenumbers_cm-1": "142 159 202 342 356 385 439 544 569", "structure_Å": "Mo 6.57 7.79 1.06; O 4.66 7.38 1.27; O 8.24 7.53 1.92; Mo 9.31 0.64 1.05; O 11.13 1.47 1.24; O 8.10 -0.44 1.97; Mo 5.80 3.58 1.06; O 7.63 4.30 1.25; O 4.57 2.48 1.95; Mo -0.98 9.07 0.95; O -2.55 10.22 1.28; O 0.38 7.65 1.28"}}, {"copies": 6, "per_nm²": 5.0, "each_further_copy_eV": {"rev-vdW-DF2": -6.96, "r²SCAN+rVV10": -7.3, "optB88-vdW": -6.83, "RPBE": -5.29, "range": "2.01 eV, 30% of their mean size (0.47 eV without RPBE)", "signs": "agree"}, "mean_of_all_copies_eV": {"rev-vdW-DF2": -7.24, "r²SCAN+rVV10": -7.56, "optB88-vdW": -7.1, "RPBE": -5.72}, "in_rev-vdW-DF2": {"copies_by_their_bonds": {"Mo to 7 Mo; O to 1 Mo (×2)": 3, "Mo to 7 Mo; O to 2 Mo (×2)": 3}, "bonds_to_the_slab_Å": {"Mo–Mo": "2.51 to 3.40", "O–Mo": "2.00 to 2.18"}, "to_the_nearest_other_copy_Å": "2.04 to 2.79", "contacts_of_bonding_length_between_copies": {"Mo–O": 3}, "mean_bader_charge_e": -1.05, "work_function_eV": 4.99, "largest_move_of_a_slab_atom_Å": 0.37, "the_last_copy_is_bonded": "Mo to 7 Mo; O to 1 Mo (×2)", "the_last_copy's_wavenumbers_cm-1": "151 167 193 231 322 432 488 533 678", "structure_Å": "Mo 2.15 6.38 1.34; O 1.04 7.98 1.89; O 3.81 6.00 2.00; Mo -0.71 8.88 1.34; O -1.54 7.11 1.89; O -1.22 10.50 2.01; Mo 6.95 7.73 0.95; O 6.66 5.78 1.28; O 7.48 9.59 1.36; Mo 1.61 2.15 0.94; O 3.43 2.88 1.28; O -0.27 1.67 1.36; Mo 9.11 0.32 0.94; O 7.56 1.54 1.28; O 10.46 -1.07 1.36; Mo -1.44 5.15 1.34; O 0.51 5.31 1.89; O -2.60 3.90 2.01"}}, {"copies": 7, "per_nm²": 5.8, "each_further_copy_eV": {"rev-vdW-DF2": -4.92, "r²SCAN+rVV10": -5.16, "optB88-vdW": -4.81, "RPBE": -3.68, "range": "1.48 eV, 32% of their mean size (0.35 eV without RPBE)", "signs": "agree"}, "mean_of_all_copies_eV": {"rev-vdW-DF2": -6.91, "r²SCAN+rVV10": -7.22, "optB88-vdW": -6.78, "RPBE": -5.43}, "in_rev-vdW-DF2": {"copies_by_their_bonds": {"Mo to 7 Mo; O to 1 Mo; O to 2 Mo": 3, "Mo to 7 Mo; O to 2 Mo (×2)": 1, "Mo to 7 Mo; O to 2 Mo": 1, "Mo to 1 Mo": 1, "Mo to 7 Mo; O to 1 Mo (×2)": 1}, "bonds_to_the_slab_Å": {"Mo–Mo": "2.53 to 3.37", "O–Mo": "1.89 to 2.22"}, "to_the_nearest_other_copy_Å": "1.86 to 2.16", "contacts_of_bonding_length_between_copies": {"Mo–Mo": 3, "Mo–O": 6}, "mean_bader_charge_e": -0.79, "work_function_eV": 5.51, "largest_move_of_a_slab_atom_Å": 0.57, "the_last_copy_is_bonded": "Mo to 7 Mo; O to 1 Mo (×2)", "the_last_copy's_wavenumbers_cm-1": "145 165 198 226 256 442 496 657 662", "structure_Å": "Mo 9.30 0.37 1.27; O 9.15 -1.73 1.27; O 8.85 2.11 1.97; Mo 1.63 1.74 1.13; O 3.16 0.25 1.30; O 0.00 2.95 1.24; Mo 6.01 3.22 1.09; O 5.75 1.23 1.27; O 5.98 4.74 2.07; Mo 6.74 7.54 1.18; O 8.08 6.09 1.21; O 6.42 8.21 2.94; Mo 0.04 -0.22 2.68; O 1.23 1.13 3.00; O -1.68 0.11 3.11; Mo 2.45 6.52 1.12; O 0.58 5.99 1.24; O 3.94 6.12 2.15; Mo -0.91 9.41 1.27; O 0.74 8.99 1.98; O -1.86 7.97 1.96"}}, {"copies": 8, "per_nm²": 6.7, "each_further_copy_eV": {"rev-vdW-DF2": -4.91, "r²SCAN+rVV10": -5.19, "optB88-vdW": -4.9, "RPBE": -3.18, "range": "2.01 eV, 44% of their mean size (0.29 eV without RPBE)", "signs": "agree"}, "mean_of_all_copies_eV": {"rev-vdW-DF2": -6.66, "r²SCAN+rVV10": -6.96, "optB88-vdW": -6.54, "RPBE": -5.15}, "in_rev-vdW-DF2": {"copies_by_their_bonds": {"Mo to 7 Mo; O to 2 Mo (×2)": 2, "Mo to 6 Mo; O to 1 Mo (×2)": 2, "Mo to 7 Mo; O to 2 Mo": 1, "Mo to 6 Mo; O to 4 Mo": 1, "Mo to 1 Mo": 1, "Mo to 7 Mo; O to 1 Mo (×2)": 1}, "bonds_to_the_slab_Å": {"Mo–Mo": "2.48 to 3.35", "O–Mo": "1.96 to 2.32"}, "to_the_nearest_other_copy_Å": "1.85 to 2.10", "contacts_of_bonding_length_between_copies": {"Mo–Mo": 3, "Mo–O": 9}, "mean_bader_charge_e": -0.69, "work_function_eV": 5.56, "largest_move_of_a_slab_atom_Å": 0.53, "the_last_copy_is_bonded": "Mo to 6 Mo; O to 1 Mo (×2)", "the_last_copy's_wavenumbers_cm-1": "165 180 221 243 350 407 485 509 762", "structure_Å": "Mo 1.49 1.87 1.18; O 2.89 0.33 1.25; O -0.28 3.17 1.34; Mo 6.79 7.67 1.12; O 8.30 5.87 1.37; O 6.51 8.34 2.94; Mo -2.13 4.28 1.62; O -2.64 3.63 3.10; O -1.03 5.65 0.40; Mo 11.70 -0.17 2.65; O 12.80 1.25 3.00; O 9.93 0.25 2.98; Mo 2.57 6.42 1.28; O 4.19 6.21 2.15; O 1.26 5.39 1.98; Mo -0.94 9.55 1.44; O 0.74 9.10 2.03; O -1.91 8.10 2.00; Mo 9.23 0.30 1.14; O 7.54 1.47 1.31; O 9.11 -1.81 1.27; Mo 6.11 2.91 1.29; O 5.95 4.54 2.00; O 5.06 1.31 1.97"}}, {"copies": 10, "per_nm²": 8.3, "each_further_copy_eV": {"rev-vdW-DF2": -4.87, "r²SCAN+rVV10": -5.01, "optB88-vdW": -4.79, "RPBE": -3.35, "range": "1.66 eV, 37% of their mean size (0.22 eV without RPBE)", "signs": "agree"}, "mean_of_all_copies_eV": {"rev-vdW-DF2": -6.3, "r²SCAN+rVV10": -6.57, "optB88-vdW": -6.19, "RPBE": -4.79}, "in_rev-vdW-DF2": {"copies_by_their_bonds": {"Mo to 7 Mo; O to 2 Mo (×2)": 2, "Mo to 7 Mo; O to 1 Mo (×2)": 2, "Mo to 1 Mo": 2, "Mo to 6 Mo; O to 2 Mo (×2)": 1, "Mo to 4 Mo": 1, "Mo to 6 Mo; O to 1 Mo; O to 2 Mo": 1, "Mo to 7 Mo; O to 1 Mo": 1}, "bonds_to_the_slab_Å": {"Mo–Mo": "2.48 to 3.45", "O–Mo": "1.94 to 2.25"}, "to_the_nearest_other_copy_Å": "1.80 to 2.02", "contacts_of_bonding_length_between_copies": {"Mo–O": 16, "Mo–Mo": 7}, "mean_bader_charge_e": -0.56, "work_function_eV": 5.97, "largest_move_of_a_slab_atom_Å": 0.41, "the_last_copy_is_bonded": "Mo to 1 Mo", "the_last_copy's_wavenumbers_cm-1": "106 111 165 180 241 300 479 582 985", "structure_Å": "Mo 1.68 1.76 1.12; O 3.12 0.20 1.25; O 0.05 2.83 1.32; Mo 3.82 10.12 1.46; O 2.25 11.38 1.28; O 3.38 8.22 1.26; Mo 6.56 7.55 1.11; O 5.78 9.20 1.92; O 8.21 7.59 2.30; Mo 3.43 3.82 2.13; O 5.05 3.42 2.89; O 2.38 2.45 2.82; Mo -1.53 5.25 1.33; O -2.32 3.63 2.14; O -0.89 7.26 1.19; Mo 2.56 6.38 1.05; O 4.10 5.76 2.17; O 1.70 4.99 2.10; Mo -0.74 9.44 1.30; O 0.96 8.98 1.97; O -1.32 8.99 3.26; Mo 6.08 3.33 1.21; O 5.71 1.25 1.39; O 6.68 5.36 1.34; Mo -2.27 7.50 3.62; O -2.88 7.56 5.19; O -1.49 5.87 3.28; Mo 8.41 2.32 3.01; O 7.56 2.64 4.43; O 9.70 0.92 3.12"}}, {"copies": 12, "per_nm²": 10.0, "each_further_copy_eV": {"rev-vdW-DF2": -4.81, "r²SCAN+rVV10": -5.05, "optB88-vdW": -4.9, "RPBE": -3.24, "range": "1.81 eV, 40% of their mean size (0.24 eV without RPBE)", "signs": "agree"}, "mean_of_all_copies_eV": {"rev-vdW-DF2": -6.05, "r²SCAN+rVV10": -6.32, "optB88-vdW": -5.98, "RPBE": -4.53}, "in_rev-vdW-DF2": {"copies_by_their_bonds": {"Mo to 1 Mo": 3, "Mo to 7 Mo; O to 2 Mo (×2)": 2, "Mo to 7 Mo; O to 1 Mo (×2)": 2, "Mo to 6 Mo; O to 1 Mo (×2)": 1, "Mo to 4 Mo": 1, "no bond to the slab": 1, "Mo to 7 Mo; O to 1 Mo; O to 2 Mo": 1, "Mo to 1 Mo; O to 3 Mo": 1}, "bonds_to_the_slab_Å": {"Mo–Mo": "2.55 to 3.46", "O–Mo": "1.94 to 2.23"}, "to_the_nearest_other_copy_Å": "1.80 to 2.08", "contacts_of_bonding_length_between_copies": {"Mo–O": 24, "Mo–Mo": 16}, "mean_bader_charge_e": -0.48, "work_function_eV": 5.67, "largest_move_of_a_slab_atom_Å": 0.41, "the_last_copy_is_bonded": "Mo to 1 Mo; O to 3 Mo", "the_last_copy's_wavenumbers_cm-1": "153 160 193 264 299 350 386 470 989", "structure_Å": "Mo 6.06 3.52 1.22; O 7.94 4.44 1.41; O 3.89 3.50 1.11; Mo 9.34 0.43 1.13; O 8.24 -0.96 2.04; O 8.84 2.09 2.32; Mo 6.40 7.84 1.30; O 4.90 6.70 2.03; O 8.23 8.39 1.83; Mo 5.33 9.92 3.22; O 6.52 8.21 3.42; O 4.02 8.73 3.85; Mo 2.20 2.05 1.43; O 0.79 0.81 2.05; O 1.01 3.39 2.22; Mo -0.83 2.40 2.16; O -1.65 4.02 3.04; O -0.73 1.34 3.98; Mo -3.53 7.29 3.54; O -2.71 8.08 4.77; O -3.82 5.48 4.02; Mo 8.28 3.62 3.72; O 8.51 2.98 5.24; O 6.42 3.12 3.19; Mo 5.11 1.63 2.89; O 5.50 -0.14 2.88; O 3.39 2.00 3.17; Mo -0.94 9.33 1.06; O -2.69 10.46 1.09; O 0.30 7.88 1.31; Mo -1.74 4.92 1.19; O -2.21 6.57 2.21; O 0.07 5.62 1.31; Mo 3.22 7.57 2.59; O 2.97 7.20 0.52; O 2.24 6.50 3.43"}}, {"copies": 13, "per_nm²": 10.8, "each_further_copy_eV": {"rev-vdW-DF2": -4.27, "r²SCAN+rVV10": -4.51, "optB88-vdW": -4.17, "RPBE": -2.45, "range": "2.06 eV, 54% of their mean size (0.34 eV without RPBE)", "signs": "agree"}, "mean_of_all_copies_eV": {"rev-vdW-DF2": -5.91, "r²SCAN+rVV10": -6.18, "optB88-vdW": -5.84, "RPBE": -4.37}, "in_rev-vdW-DF2": {"copies_by_their_bonds": {"Mo to 1 Mo": 3, "no bond to the slab": 2, "Mo to 7 Mo; O to 1 Mo; O to 2 Mo": 2, "Mo to 7 Mo; O to 2 Mo (×2)": 1, "Mo to 7 Mo; O to 1 Mo": 1, "Mo to 7 Mo; O to 1 Mo (×2)": 1, "Mo to 6 Mo; O to 1 Mo (×2)": 1, "Mo to 4 Mo": 1, "Mo to 6 Mo; O to 2 Mo (×2)": 1}, "bonds_to_the_slab_Å": {"Mo–Mo": "2.53 to 3.43", "O–Mo": "1.99 to 2.22"}, "to_the_nearest_other_copy_Å": "1.80 to 2.07", "contacts_of_bonding_length_between_copies": {"Mo–Mo": 15, "Mo–O": 28}, "mean_bader_charge_e": -0.39, "work_function_eV": 5.89, "largest_move_of_a_slab_atom_Å": 0.48, "the_last_copy_is_bonded": "no bond to the slab", "the_last_copy's_wavenumbers_cm-1": "153 155 204 233 267 287 442 663 992", "structure_Å": "Mo 6.03 3.55 1.14; O 7.90 4.48 1.34; O 4.03 3.10 1.38; Mo 9.15 0.39 1.38; O 7.94 0.03 2.86; O 8.78 2.21 2.23; Mo 6.34 7.92 1.28; O 4.90 6.64 1.91; O 8.14 8.39 1.85; Mo 5.13 9.87 3.31; O 6.34 8.24 3.41; O 3.76 8.98 4.15; Mo 2.06 1.87 1.50; O 0.70 0.66 2.12; O 0.85 3.24 2.29; Mo -0.94 2.42 2.14; O -1.72 4.07 3.01; O -0.85 1.35 3.97; Mo -3.65 7.32 3.55; O -2.90 8.11 4.83; O -3.92 5.51 4.00; Mo 8.20 3.67 3.69; O 8.44 3.00 5.20; O 6.31 3.18 3.16; Mo 4.83 1.85 2.85; O 5.15 0.10 2.96; O 3.04 1.93 3.28; Mo 3.03 6.49 1.24; O 3.27 8.55 1.21; O 2.43 4.75 1.22; Mo -0.86 9.28 1.18; O -2.67 10.36 1.11; O 0.66 8.36 1.97; Mo -1.77 5.01 1.20; O -2.24 6.64 2.27; O 0.02 5.83 1.30; Mo 1.92 8.52 3.61; O 2.38 6.81 3.10; O 0.95 8.53 4.99"}}, {"copies": 14, "per_nm²": 11.6, "each_further_copy_eV": {"rev-vdW-DF2": -2.33, "r²SCAN+rVV10": -2.19, "optB88-vdW": -2.76, "RPBE": -0.95, "range": "1.81 eV, 88% of their mean size (0.57 eV without RPBE)", "signs": "agree"}, "mean_of_all_copies_eV": {"rev-vdW-DF2": -5.66, "r²SCAN+rVV10": -5.9, "optB88-vdW": -5.62, "RPBE": -4.13}, "in_rev-vdW-DF2": {"copies_by_their_bonds": {"Mo to 1 Mo": 5, "Mo to 7 Mo; O to 2 Mo": 2, "Mo to 1 Mo; O to 1 Mo": 2, "Mo to 3 Mo; O to 1 Mo; O to 2 Mo": 1, "Mo to 6 Mo; O to 1 Mo; O to 3 Mo": 1, "Mo to 7 Mo; O to 1 Mo": 1, "Mo to 6 Mo; O to 1 Mo; O to 2 Mo": 1, "Mo to 7 Mo; O to 1 Mo; O to 2 Mo": 1}, "bonds_to_the_slab_Å": {"Mo–Mo": "2.58 to 3.43", "O–Mo": "2.02 to 2.31"}, "to_the_nearest_other_copy_Å": "1.92 to 2.08", "contacts_of_bonding_length_between_copies": {"Mo–Mo": 12, "Mo–O": 34}, "mean_bader_charge_e": -0.36, "work_function_eV": 6.16, "largest_move_of_a_slab_atom_Å": 0.41, "the_last_copy_is_bonded": "Mo to 1 Mo", "the_last_copy's_wavenumbers_cm-1": "119 148 180 214 250 341 427 564 994", "structure_Å": "Mo 1.34 2.01 1.34; O 1.25 1.14 3.22; O 3.20 2.90 1.33; Mo -1.48 5.77 2.16; O -1.85 3.86 1.76; O 0.44 6.10 1.31; Mo -5.42 7.64 1.47; O -6.22 5.92 2.32; O -4.03 9.05 1.18; Mo 9.18 0.63 1.07; O 9.41 -0.45 2.89; O 11.07 1.20 1.72; Mo 6.17 2.96 1.28; O 5.12 1.29 2.08; O 7.52 4.54 1.21; Mo 2.50 6.49 1.05; O 2.87 5.48 2.84; O 4.25 7.46 1.21; Mo -0.55 9.34 1.22; O -1.70 7.90 2.17; O 1.30 10.30 1.31; Mo 8.49 4.01 3.14; O 9.10 3.43 4.59; O 8.06 2.26 2.11; Mo 4.65 4.72 3.53; O 4.82 5.43 5.05; O 6.33 3.72 3.31; Mo 1.60 9.12 3.14; O 0.86 10.13 4.26; O 1.25 7.39 3.61; Mo 3.26 1.47 2.93; O 3.72 3.03 3.86; O 3.33 -0.30 3.57; Mo 0.82 5.40 3.42; O 0.36 4.82 4.92; O 0.82 3.76 2.14; Mo -3.41 8.17 3.48; O -3.59 7.74 5.09; O -3.04 6.06 3.23; Mo 11.36 0.13 3.47; O 10.99 0.43 5.07; O 12.28 -1.57 3.32"}}], "denser_layers": "The search stopped once further copies bound over 3.5 eV more weakly than a lone one on PET-MAD. The last rows may lie past any real saturation.", "whether_the_methods_agree_on_further_copies": {"margin_eV": 0.05, "on_each_member's_sign": {"agree": 10, "disagree": 0}, "on_each_pair's_order": {"agree": 39, "disagree": 5, "too_close_to_tell": 1}}, "run_times": ["a search for a fragment's layers with the learned potential PET-MAD (126 atoms): 3,787 s on 16 vCPUs (AMD EPYC).", "anneals by molecular dynamics, and relaxations with a learned potential, and not DFT, 10 runs (87 to 126 atoms): 58 to 111 s each on one shared H100.", "relaxations with a learned potential, and not DFT, 10 runs (87 to 126 atoms): 1 to 5 s each on one shared H100.", "rev-vdW-DF2 relaxation of a slab in our DFT code, 39 runs (84 to 126 atoms): 71 to 1,259 s each on 16 vCPUs (AMD EPYC, Intel Xeon).", "rev-vdW-DF2 single point on a slab in our DFT code, with a search for lower electronic states, 11 runs (84 to 123 atoms): 73 to 1,494 s each on 16 vCPUs (AMD EPYC, Intel Xeon).", "r²SCAN+rVV10 single point on a slab in our DFT code, with a search for lower electronic states, 11 runs (84 to 126 atoms): 220 to 982 s each on 16 vCPUs (AMD EPYC, Intel Xeon).", "optB88-vdW single point on a slab in our DFT code, with a search for lower electronic states, 11 runs (84 to 126 atoms): 70 to 250 s each on 16 vCPUs (AMD EPYC, Intel Xeon).", "RPBE single point on a slab in our DFT code, with a search for lower electronic states, 11 runs (84 to 126 atoms): 67 to 214 s each on 16 vCPUs (AMD EPYC, Intel Xeon).", "rev-vdW-DF2 force constants of an adsorbate by finite differences in our DFT code, 10 runs (87 to 126 atoms): 400 to 1,215 s each on 16 vCPUs (AMD EPYC, Intel Xeon).", "a run of our DFT code that needed more memory (126 atoms): 1,394 s on 16 vCPUs (Intel Xeon).", "rev-vdW-DF2 single point on a slab in our DFT code, with a search for lower electronic states (126 atoms): 1,046 s on 32 vCPUs (AMD EPYC)."]}